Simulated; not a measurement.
{"formula": "CaVMoO6", "space_group": "Cc", "property": "Bader charges", "method": {"name": "r²SCAN+U (U = 1 eV on V and 2.7 eV on Mo), with Bader's analysis of the density", "program": "our DFT code", "known_error": "In our tests on over 100 crystals, our DFT code's and VASP's mean charges of an element differed by 0.01 e in the median, and by about 0.3 e at most, in perchlorates, where our DFT code's match a calculation with all the electrons."}, "notes": ["Sites are numbered by element in the order of the structure's list, and are given only where an element's atoms differ by 0.05 e or more.", "A Bader charge is not an oxidation state: in a salt it's usually smaller, and in an alloy it also counts how the atoms share the space.", "Our own script averages the atoms' charges, and gives any maximum of the density on a bond between two like atoms of a non-metal or metalloid to those atoms.", "The remaining notes are on the crystal's structure and ground state.", "r²SCAN+U can choose the wrong magnetic order, or give one to a crystal that really has none.", "A U can give moments to a compound with one d electron that really has none, as it does the metal SrVO₃, and VO₂, whose ions really pair.", "With a U, an order of the d orbitals can distort a crystal far more than it really does."], "caution": "The crystal's structure or ground state is in some doubt; see the notes after the results.", "structure": {"cell": {"a": 5.178, "b": 8.673, "c": 10.041, "beta": 91.82}, "sites": [["Ca", "4a", 0, 0.0003, 0], ["V", "4a", 0.0019, 0.329, 0.7787], ["Mo", "4a", 0.0148, 0.3305, 0.2357], ["O", "4a", 0.1198, 0.4881, 0.3655], ["O", "4a", 0.1818, 0.1897, 0.8616], ["O", "4a", 0.1871, 0.1842, 0.3637], ["O", "4a", 0.3123, 0.3148, 0.1465], ["O", "4a", 0.3205, 0.3223, 0.657], ["O", "4a", 0.3666, 0.0025, 0.6521]], "relaxed_in": "r²SCAN+U (U = 1 eV on V and 2.7 eV on Mo)", "starting_structure": "a calculated one from the Alexandria database"}, "values": {"mean_charges_e": {"Ca": 1.68, "V": 2.18, "Mo": 2.89, "O": -1.12}, "charges_of_unlike_sites_e": {"O1": -1.16, "O2": -1.11, "O3": -1.17, "O4": -1.09, "O5": -1.11, "O6": -1.11}, "mean_basin_volumes_Å3": {"Ca": 12.2, "V": 7.0, "Mo": 8.6, "O": 14.1}}, "ground_state": {"method": "r²SCAN+U", "program": "our DFT code", "energy_above_hull_meV_per_atom": 93, "magnetic_order": "ferromagnetic", "kind_of_order_is_decided_in_this_method": false}, "notes_on_the_results": {"notes": ["The remaining notes are on the crystal's structure and ground state.", "The crystal's relaxation began in space group P-31c with 18 atoms in the primitive cell, and didn't keep that symmetry.", "The magnetic order is undecided, since the lowest states are too close to rank with confidence."]}, "run_times": {"this_property": ["Our DFT code, r²SCAN+U single point with Bader charges (18 atoms, 196 k-points, spin-polarised): 33 s on 16 vCPUs (AMD EPYC)."]}}